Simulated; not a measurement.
{"formula": "Na3WO4Cl", "space_group": "P4/nmm", "property": "relaxed structure and ground state", "method": {"name": "BLYP", "program": "dft", "in_general": "The crystal is relaxed with density functional theory in a plane-wave PAW code, using BLYP, a GGA functional, with spin. DFT starts from a learned potential's guess (PET-MAD or PET-OMat) where that lies near the starting structure, and from the starting structure too where the guess goes far. A few collinear magnetic orders are tried wherever a moment survives, and the relaxation keeps the starting symmetry unless such an order lowers it. All this is at 0 K, for perfectly ordered crystals, without zero-point energy, spin–orbit coupling, a Hubbard U or long-range dispersion forces."}, "structure": {"origin_choice": 2, "cell": {"a": 7.657, "c": 5.456}, "sites": [["Na", "2c", 0.25, 0.25, 0.3612], ["Na", "4d", 0, 0, 0], ["W", "2b", 0.75, 0.25, 0.5], ["O", "8i", 0.25, 0.561, 0.3019], ["Cl", "2c", 0.25, 0.25, 0.8459]], "relaxed_in": "BLYP", "starting_structure": "a measured one from the Crystallography Open Database", "before_relaxation": {"space_group": "P4/nmm", "origin_choice": 2, "cell": {"a": 7.518, "c": 5.36}, "sites": [["Na", "2c", 0.25, 0.25, 0.3603], ["Na", "4d", 0, 0, 0], ["W", "2b", 0.75, 0.25, 0.5], ["O", "8i", 0.25, 0.5611, 0.3019], ["Cl", "2c", 0.25, 0.25, 0.8435]]}}, "values": {"volume_Å3_per_atom": 17.77, "density_g_per_cm3": 3.66, "formation_energy_eV_per_atom": -2.273, "band_gap_eV": 4.57, "least_direct_gap_eV": 4.58, "magnetic_order": "none"}, "measured": ["Measured at an unlisted temperature: a = 7.518 Å and c = 5.360 Å (Han et al., Journal of Solid State Chemistry, 2016; COD 1561544). The relaxed volume is 5.6% larger. In the measured cell, the relaxed fractional coordinates put every atom within 0.02 Å of its measured place."], "notes_on_the_results": {"notes": ["Relaxed Na₃WO₄Cl: space group P4/nmm, 18 atoms in the primitive cell, 17.77 Å³ per atom, 3.66 g/cm³", "Neighbours: Na1 has 4 O at 2.40 Å and 2 Cl at 2.64 and 2.81 Å [NaO₄Cl₂ octahedron, angles 82 to 98°]. Na2 has 4 O at 2.57 Å and 2 Cl at 2.83 Å [NaO₄Cl₂ octahedron, angles 79 to 101°]. W has 4 O at 1.81 Å [WO₄ tetrahedron]. O has 1 W at 1.81 Å and 3 Na (1 at 2.40 and 2 at 2.57 Å). Cl has 6 Na (1 at 2.64, 1 at 2.81 and 4 at 2.83 Å). The shortest Na–Na distance is 3.35 Å and Na–W 3.84 Å.", "Formation energy: −2.273 eV per atom, from bcc Na (space group Im-3m), bcc W (space group Im-3m), O₂ molecules and Cl₂ molecules.", "Magnetism: no moments survive from a start with parallel spins.", "Band gap (BLYP): 4.57 eV, indirect, from A to Γ. The least direct gap is 4.58 eV, at Γ."]}, "run_times": {"this_calculation": ["BLYP single point, 2 runs (18 atoms): 14 s (45 k-points, spin-polarised) and 17 s (175 k-points) on 4 vCPUs (Intel Xeon).", "BLYP relaxation (18 atoms, 45 k-points, 6 steps): 20 s on 4 vCPUs (Intel Xeon).", "BLYP single point with band energies, 2 runs (18 atoms, 45 k-points): 16 s (bands at 23 k-points) and 21 s (bands at 39 k-points) on 4 vCPUs.", "Together these used 5.9 vCPU-minutes."]}}